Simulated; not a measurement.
{"formula": "SrPbF6", "space_group": "Fm-3m", "property": "electric field gradients and quadrupole couplings", "method": {"name": "r²SCAN", "program": "dft", "known_error": "In our tests on 74 crystals, 83 quadrupole couplings of various elements lay typically 10% from the measured ones, and within 25% four times in five, though small ones can be far off."}, "notes": ["The gradients are for atoms at rest. Vzz is the tensor's principal value of largest size.", "Spin–orbit coupling is left out, which can move the gradients at and beside Pb. In our tests it moved some heavy elements' by next to nothing, and Bi's in Bi₂Se₃ by over half.", "The remaining notes are on the crystal's structure and ground state.", "The gap of a halide in r²SCAN is typically 25 to 35% too narrow, by our tests."], "values": {"sites": {"Sr": {"Vzz_1e21_V_per_m2": 0.0}, "Pb": {"Vzz_1e21_V_per_m2": 0.0}, "F": {"Vzz_1e21_V_per_m2": 14.0, "asymmetry": 0.0, "Vzz_axis": "along ⟨100⟩ (towards a neighbouring Pb)"}}}, "structure": {"cell": {"a": 8.951}, "sites": [["Sr", "4a", 0, 0, 0], ["Pb", "4b", 0.5, 0.5, 0.5], ["F", "24e", 0.2688, 0, 0]], "relaxed_in": "r²SCAN", "starting_structure": "a calculated one from the Open Quantum Materials Database"}, "ground_state": {"method": "r²SCAN", "program": "dft", "energy_above_hull_meV_per_atom": 33, "magnetic_order": "none"}, "notes_on_the_results": {"notes": ["Among the atoms of F, Vzz lies along 3 different directions.", "By Löwdin's projections, F's p orbital along the axis of Vzz holds 1.73 electrons, and the two across it 1.94 each on average. These counts move charge from anions to cations, so they compare only between sites with like neighbours, and to about 0.03 electron. In our tests such counts followed large changes of a gradient, but not always those of about 10%.", "The remaining notes are on the crystal's structure and ground state.", "The crystal lies 33 meV per atom above another structure of this formula, one built by analogy with a form of SrHfF₆, in space group P2_1/c."]}, "run_times": {"this_property": ["r²SCAN single point with electric field gradients (8 atoms, 6×6×6 k-mesh): 9 s on 4 vCPUs (Intel Xeon).", "r²SCAN single point (8 atoms, 6×6×6 k-mesh): 9 s on 4 vCPUs (Intel Xeon).", "Together these used 72 vCPU-seconds."]}}